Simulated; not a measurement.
{"formula": "Ru2Si3", "space_group": "Pbcn", "property": "relaxed structure and ground state", "method": {"name": "revPBE", "program": "dft", "in_general": "The crystal is relaxed with density functional theory in a plane-wave PAW code, using revPBE, a GGA functional, with spin. DFT starts from a learned potential's guess (PET-MAD or PET-OMat) where that lies near the starting structure, and from the starting structure too where the guess goes far. A few collinear magnetic orders are tried wherever a moment survives, and the relaxation keeps the starting symmetry unless such an order lowers it. All this is at 0 K, for perfectly ordered crystals, without zero-point energy, spin–orbit coupling, a Hubbard U or long-range dispersion forces."}, "structure": {"cell": {"a": 11.168, "b": 9.032, "c": 5.585}, "sites": [["Ru", "4c", 0, 0.0406, 0.25], ["Ru", "4c", 0, 0.5751, 0.25], ["Ru", "8d", 0.2459, 0.1874, 0.2372], ["Si", "8d", 0.0735, 0.2071, 0.9441], ["Si", "8d", 0.1309, 0.3937, 0.3955], ["Si", "8d", 0.1801, 0.0632, 0.5881]], "relaxed_in": "revPBE", "starting_structure": "a calculated one from the Materials Project", "before_relaxation": {"space_group": "Pbcn", "cell": {"a": 11.091, "b": 8.951, "c": 5.543}, "sites": [["Ru", "4c", 0, 0.0399, 0.25], ["Ru", "4c", 0, 0.5762, 0.25], ["Ru", "8d", 0.2456, 0.1878, 0.2369], ["Si", "8d", 0.0741, 0.2056, 0.9418], ["Si", "8d", 0.1321, 0.3962, 0.3963], ["Si", "8d", 0.1797, 0.0628, 0.5868]]}}, "values": {"volume_Å3_per_atom": 14.08, "density_g_per_cm3": 6.75, "formation_energy_eV_per_atom": -0.601, "band_gap_eV": 0.55, "least_direct_gap_eV": 0.55, "magnetic_order": "none"}, "notes_on_the_results": {"notes": ["Relaxed Ru₂Si₃: space group Pbcn, 40 atoms in the primitive cell, 14.08 Å³ per atom, 6.75 g/cm³", "Neighbours: Ru1 has 8 Si at 2.40 to 2.77 Å and 4 Ru (2 at 2.89 and 2 at 3.05 Å). Ru2 has 6 Si (2 at 2.34, 2 at 2.39 and 2 at 2.48 Å) and 4 Ru (2 at 3.01 and 2 at 3.10 Å). Ru3 has 7 Si at 2.37 to 2.54 Å and 4 Ru (3 at 3.01 and 1 at 3.05 Å). Si1 has 5 Ru at 2.39 to 2.62 Å and 3 Si (1 at 2.66, 1 at 2.72 and 1 at 2.83 Å). Si2 has 4 Ru at 2.34 to 2.48 Å and 2 Si at 2.75 and 2.82 Å. Si3 has 5 Ru at 2.37 to 2.77 Å and 4 Si at 2.66 to 2.83 Å.", "Formation energy: −0.601 eV per atom, from hcp Ru (space group P6_3/mmc) and Si (space group Fd-3m).", "Magnetism: no moments survive from a start with parallel spins.", "Band gap (revPBE): 0.55 eV, direct, at Γ."]}, "run_times": {"this_calculation": ["The learned potential PET-MAD, first guess at the structure, which DFT may not use (40 atoms): 13 s on 4 vCPUs (AMD EPYC).", "revPBE single point, 2 runs (40 atoms): 2.2 min (64 k-points) and 2.5 min (16 k-points, spin-polarised) on 4 vCPUs (Intel Xeon).", "revPBE single point (40 atoms, 72 k-points): 15 s on 16 vCPUs (AMD EPYC).", "revPBE relaxation (40 atoms, 32 k-points, 6 steps): 13 s on 16 vCPUs (AMD EPYC).", "revPBE single point with band energies, 2 runs (40 atoms, 54 k-points): 23 s (bands at 4 k-points) and 34 s (bands at 69 k-points) on 16 vCPUs.", "Together these used 42 vCPU-minutes."]}}